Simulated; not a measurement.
{"material": "amorphous Hf₇₄Zr₂₁Ti₅ oxide", "family": "amorphous high-κ oxides", "design": {"base": "Hf", "second": "Zr", "second_percent": 21, "third": "Ti", "third_percent": 5, "fourth": null, "fourth_percent": 0, "nitrogen": 0}, "nominal_atomic_percent": {"Hf": 24.67, "O": 66.67, "Ti": 1.67, "Zr": 7.0}, "method": "One cell of this glass, which learned potentials quenched from the melt and DFT then relaxed. One cell's values scatter about the glass's. Springs kept the hot anions from pairing. So fast a quench leaves more disorder than a real glass has, and the composition may really crystallise or unmix. VASP then calculated the cells in r²SCAN+rVV10 at one k-point, without spin. A cell counts as relaxed if no force is over 0.15 eV/Å. A learned potential proposes how the ions follow a strain or a field, and directions in which it slides are pinned. That can leave one cell's modulus a fifth too high. The moduli are Voigt's averages, an upper bound. Neighbours are counted within 1.32 times the cation's usual distance to its three nearest anions, and their means are over the cations. The mean bond length averages each kind of bond's median. The formation energy is from the elements' crystals and molecules, whose runs had their own cutoff and k-meshes, with no correction. The electrons' responses are plain r²SCAN's. The spectrum is of independent electrons on a finer mesh, with the empty bands raised by HSE06's shift. Tauc's line is fitted where α is 30,000 to 200,000 per cm, and no gap is given where it ends well below the cells' lowest transitions. The index is at 633 nm, from ε∞ in a finite field, with that spectrum's dispersion.", "check_against_measurements": {"summary": "Against measurements on dense films and bulk glasses of oxides and oxynitrides, this method's mean error, and its root-mean-square error in a change, were: density 1% low and 5% (45 cases); Young's modulus 18% low and 21% (29 cases); index 1% high and 3% (34 cases); dielectric constant κ 3% low and 37% (76 cases); Tauc gap 13% low and 23% (31 cases, and 1 with no value). Over amorphous materials of all sorts, they were 1% high and 2% for 50 bond lengths, and 1% high and 13% for 53 coordination numbers. No formation energy or thermal conductivity was compared.", "properties": {"density": {"bar": "met", "least_change_taken_as_resolved": "12%"}, "Young's modulus": {"bar": "missed, with an error in a change of 21% (23% among films), against a bar of 11% and 64% for predicting no change", "least_change_taken_as_resolved": "26%"}, "refractive index": {"bar": "missed, with an error in a change of 4.1% among films, against a bar of 3.5% and 19% for predicting no change", "least_change_taken_as_resolved": "7%"}, "dielectric constant κ": {"bar": "missed, with an error in a change of 37% (45% among films), against a bar of 15% and 90% for predicting no change", "least_change_taken_as_resolved": "57%"}, "Tauc gap": {"bar": "missed, with an error in a change of 23%, against a bar of 9% and 39% for predicting no change", "least_change_taken_as_resolved": "26%"}, "mean bond length": {"bar": "missed, with an error in a change of 2.7% among films, against a bar of 2% and 22% for predicting no change", "least_change_taken_as_resolved": "4%"}, "mean coordination number": {"bar": "missed, with an error in a change of 13% (15% among films), against a bar of 10% and 69% for predicting no change", "least_change_taken_as_resolved": "17%"}}}, "atoms_in_the_cell": {"Hf": 25, "O": 68, "Ti": 2, "Zr": 7}, "density_g_per_cm3": 8.695, "youngs_modulus_gpa": 155.765, "mean_coordination": 6.647, "mean_bond_length_angstrom": 2.121, "formation_energy_ev_per_atom": -3.679, "static_dielectric_constant": 23.123, "refractive_index": 2.18, "tauc_gap_ev": 4.342, "bulk_modulus_gpa": 152.372, "shear_modulus_gpa": 58.575, "electronic_dielectric_constant": 4.599, "hse06_gap_between_levels_at_gamma_ev": 4.162, "failures": [], "structure_from_the_learned_potential": {"cubic_cell_side_angstrom": 10.817, "positions_angstrom": {"Hf": [[1.797, 6.994, 3.458], [8.804, 1.162, 5.679], [0.79, 5.227, 7.93], [6.555, 7.672, 9.709], [10.289, 1.527, 9.301], [4.864, 3.968, 0.57], [0.455, 9.072, 5.034], [9.662, 6.853, 0.296], [6.724, 2.114, 2.899], [5.075, 8.405, 4.179], [9.421, 4.701, 5.959], [1.296, 3.376, 4.143], [3.9, 5.005, 8.418], [2.032, 9.993, 9.884], [6.09, 6.554, 6.41], [8.149, 4.404, 9.243], [6.993, 1.696, 10.091], [0.099, 10.334, 2.182], [8.952, 7.745, 7.422], [2.735, 8.242, 7.28], [8.478, 7.984, 3.889], [4.79, 4.495, 3.955], [1.351, 4.545, 0.301], [4.099, 1.167, 8.86], [5.667, 10.04, 7.013]], "O": [[2.934, 3.258, 0.574], [3.806, 9.9, 8.059], [8.498, 6.879, 2.134], [0.238, 5.944, 9.891], [3.978, 5.553, 10.393], [4.475, 3.112, 8.207], [10.009, 3.999, 4.048], [3.728, 7.891, 2.676], [10.261, 8.74, 0.83], [4.678, 8.11, 6.424], [2.355, 10.436, 5.226], [9.794, 4.21, 8.101], [7.872, 6.243, 10.215], [10.323, 1.615, 7.341], [7.176, 0.608, 6.598], [0.051, 1.403, 2.973], [0.044, 10.39, 9.527], [2.639, 1.926, 3.22], [9.576, 9.537, 3.437], [2.24, 8.165, 9.292], [6.749, 4.25, 3.42], [9.882, 4.948, 1.1], [0.621, 4.281, 6.075], [10.623, 0.221, 5.337], [7.088, 3.005, 8.339], [4.563, 0.207, 2.58], [3.877, 10.62, 10.689], [4.75, 5.506, 2.01], [4.56, 1.117, 6.764], [8.304, 3.003, 2.061], [6.7, 3.862, 10.691], [7.353, 9.22, 0.011], [8.402, 5.998, 4.712], [5.181, 6.39, 4.515], [5.45, 6.382, 8.417], [4.9, 2.032, 10.558], [0.953, 3.743, 2.154], [2.177, 7.751, 5.27], [1.682, 0.094, 0.933], [6.932, 8.527, 7.911], [2.629, 6.153, 7.398], [6.773, 0.849, 1.157], [2.23, 2.187, 5.663], [1.357, 9.056, 3.125], [8.149, 3.092, 5.911], [10.443, 6.566, 6.963], [8.494, 0.418, 9.328], [7.865, 0.991, 3.985], [2.663, 4.903, 3.999], [5.133, 10.22, 5.031], [9.28, 8.192, 9.34], [5.953, 0.381, 8.869], [9.699, 0.531, 0.784], [2.02, 0.952, 8.707], [2.032, 6.324, 1.397], [8.851, 2.736, 10.214], [9.344, 8.739, 5.802], [5.046, 8.036, 0.209], [0.472, 2.739, 10.584], [4.871, 2.93, 2.27], [2.103, 4.25, 9.09], [5.315, 4.619, 6.241], [10.72, 7.136, 3.965], [6.91, 8.114, 5.245], [6.473, 8.834, 2.776], [1.057, 9.377, 7.074], [7.896, 5.928, 7.337], [5.324, 2.478, 4.656]], "Ti": [[3.846, 6.809, 1.132], [9.207, 9.859, 10.396]], "Zr": [[1.286, 0.704, 6.671], [8.596, 4.944, 2.876], [3.293, 1.378, 1.363], [5.987, 2.649, 6.668], [5.703, 9.877, 1.227], [10.158, 2.532, 1.506], [3.73, 0.922, 4.648]]}}, "structure_relaxed_by_dft": {"cubic_cell_side_angstrom": 10.627, "positions_angstrom": {"Hf": [[1.814, 5.861, 3.096], [8.832, 1.017, 5.324], [0.907, 5.053, 7.698], [6.751, 7.733, 9.386], [9.798, 2.133, 9.041], [4.845, 4.533, 1.009], [0.671, 8.411, 4.731], [9.86, 6.945, 0.421], [6.479, 1.549, 2.879], [4.535, 7.836, 3.676], [9.192, 4.547, 5.784], [1.211, 2.956, 4.29], [4.102, 4.762, 8.24], [1.661, 9.9, 10.236], [6.257, 6.408, 6.217], [7.863, 4.71, 9.029], [6.647, 2.059, 9.973], [0.196, 10.555, 2.437], [9.282, 7.711, 7.255], [2.986, 8.266, 7.571], [7.997, 8.593, 3.625], [4.816, 4.221, 4.132], [1.497, 4.513, 0.132], [4.097, 0.868, 8.645], [5.711, 9.54, 6.449]], "O": [[3.009, 3.567, 0.981], [4.629, 9.351, 8.233], [8.507, 7.171, 2.155], [0.215, 5.861, 9.517], [3.648, 5.536, 10.159], [4.282, 2.8, 7.801], [9.625, 4.117, 3.863], [3.588, 8.565, 1.788], [0.042, 9.002, 0.632], [4.59, 7.649, 6.519], [2.337, 9.427, 5.989], [9.665, 3.969, 8.06], [7.957, 6.36, 10.209], [9.892, 1.456, 7.086], [7.18, 0.372, 6.195], [10.345, 1.662, 3.463], [0.095, 0.202, 9.244], [2.651, 1.848, 3.346], [9.965, 8.982, 3.179], [2.44, 8.082, 9.688], [6.156, 5.068, 2.518], [9.572, 5.007, 1.221], [0.602, 3.902, 5.989], [10.36, 10.311, 5.335], [7.091, 3.109, 8.129], [4.68, 0.381, 2.551], [3.71, 10.52, 10.576], [3.809, 6.059, 2.096], [4.479, 0.671, 6.462], [7.83, 2.973, 2.398], [6.219, 4.163, 10.268], [7.251, 9.28, 0.003], [7.74, 5.671, 4.779], [5.077, 6.135, 4.51], [5.82, 5.994, 8.384], [4.593, 2.144, 10.278], [0.977, 3.928, 2.364], [2.566, 7.438, 4.154], [1.603, 0.625, 1.114], [7.153, 8.268, 7.481], [2.703, 6.11, 7.497], [6.546, 0.85, 0.979], [1.797, 1.471, 5.742], [1.723, 9.904, 3.594], [8.04, 2.848, 5.657], [10.411, 6.226, 6.537], [8.304, 0.768, 9.318], [7.806, 0.108, 3.643], [2.813, 4.38, 4.25], [4.638, 9.566, 4.667], [9.158, 8.316, 9.317], [6.039, 0.844, 8.47], [9.446, 0.726, 1.069], [2.352, 10.439, 8.365], [1.388, 6.434, 1.124], [8.494, 3.09, 10.325], [9.08, 8.208, 5.371], [5.096, 7.775, 10.552], [0.364, 2.861, 10.557], [4.955, 2.957, 2.305], [2.138, 3.927, 8.849], [5.355, 4.437, 6.235], [0.219, 6.607, 3.875], [6.552, 8.129, 5.007], [6.164, 8.547, 2.521], [0.497, 8.599, 7.256], [8.083, 5.839, 7.27], [5.576, 2.331, 4.6]], "Ti": [[3.373, 7.254, 0.522], [9.016, 10.072, 10.308]], "Zr": [[0.796, 0.095, 6.994], [8.138, 5.242, 2.825], [3.438, 1.597, 1.402], [6.025, 2.244, 6.637], [5.401, 9.63, 1.035], [9.761, 2.947, 1.698], [3.188, 0.337, 4.655]]}}, "run_times": ["melt and quench on the learned potential PET-MAD-S 1.6 (with VASP's single points, to correct its pressure), 6 runs (99 to 102 atoms): 6,811 to 9,753 s each on 4 vCPUs (AMD EPYC).", "r²SCAN+rVV10 relaxation in VASP, 6 runs (99 to 102 atoms): 404 to 7,920 s each on 16 vCPUs (AMD EPYC, Intel Xeon).", "r²SCAN response to a field in VASP, 4 runs (99 to 102 atoms): 904 to 2,538 s each on 16 vCPUs (AMD EPYC, Intel Xeon).", "r²SCAN+rVV10 force constants in VASP, 4 runs (99 to 102 atoms): 666 to 2,631 s each on 16 vCPUs (AMD EPYC).", "r²SCAN+rVV10 elastic constants in VASP, 6 runs (99 to 102 atoms): 1,065 to 1,536 s each on 16 vCPUs (AMD EPYC, Intel Xeon).", "HSE06 levels in VASP, 4 runs (99 to 102 atoms): 243 to 354 s each on 16 vCPUs (AMD EPYC, Intel Xeon).", "r²SCAN optical spectrum in VASP, 4 runs (99 to 102 atoms): 1,089 to 1,231 s each on 16 vCPUs (AMD EPYC)."]}